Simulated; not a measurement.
{"material": "amorphous Ta₅₉Zr₄₁ oxide", "family": "amorphous high-κ oxides", "design": {"base": "Ta", "second": "Zr", "second_percent": 41, "third": null, "third_percent": 0, "fourth": null, "fourth_percent": 0, "nitrogen": 0}, "nominal_atomic_percent": {"O": 69.65, "Ta": 17.91, "Zr": 12.44}, "method": "One cell of this glass, which learned potentials quenched from the melt and DFT then relaxed. One cell's values scatter about the glass's. Springs kept the hot anions from pairing. So fast a quench leaves more disorder than a real glass has, and the composition may really crystallise or unmix. VASP then calculated the cells in r²SCAN+rVV10 at one k-point, without spin. A cell counts as relaxed if no force is over 0.15 eV/Å. A learned potential proposes how the ions follow a strain or a field, and directions in which it slides are pinned. That can leave one cell's modulus a fifth too high. The moduli are Voigt's averages, an upper bound. Neighbours are counted within 1.32 times the cation's usual distance to its three nearest anions, and their means are over the cations. The mean bond length averages each kind of bond's median. The formation energy is from the elements' crystals and molecules, whose runs had their own cutoff and k-meshes, with no correction. The electrons' responses are plain r²SCAN's. The spectrum is of independent electrons on a finer mesh, with the empty bands raised by HSE06's shift. Tauc's line is fitted where α is 30,000 to 200,000 per cm, and no gap is given where it ends well below the cells' lowest transitions. The index is at 633 nm, from ε∞ in a finite field, with that spectrum's dispersion.", "check_against_measurements": {"summary": "Against measurements on dense films and bulk glasses of oxides and oxynitrides, this method's mean error, and its root-mean-square error in a change, were: density 1% low and 5% (45 cases); Young's modulus 18% low and 21% (29 cases); index 1% high and 3% (34 cases); dielectric constant κ 3% low and 37% (76 cases); Tauc gap 13% low and 23% (31 cases, and 1 with no value). Over amorphous materials of all sorts, they were 1% high and 2% for 50 bond lengths, and 1% high and 13% for 53 coordination numbers. No formation energy or thermal conductivity was compared.", "properties": {"density": {"bar": "met", "least_change_taken_as_resolved": "12%"}, "Young's modulus": {"bar": "missed, with an error in a change of 21% (23% among films), against a bar of 11% and 64% for predicting no change", "least_change_taken_as_resolved": "26%"}, "refractive index": {"bar": "missed, with an error in a change of 4.1% among films, against a bar of 3.5% and 19% for predicting no change", "least_change_taken_as_resolved": "7%"}, "dielectric constant κ": {"bar": "missed, with an error in a change of 37% (45% among films), against a bar of 15% and 90% for predicting no change", "least_change_taken_as_resolved": "57%"}, "Tauc gap": {"bar": "missed, with an error in a change of 23%, against a bar of 9% and 39% for predicting no change", "least_change_taken_as_resolved": "26%"}, "mean bond length": {"bar": "missed, with an error in a change of 2.7% among films, against a bar of 2% and 22% for predicting no change", "least_change_taken_as_resolved": "4%"}, "mean coordination number": {"bar": "missed, with an error in a change of 13% (15% among films), against a bar of 10% and 69% for predicting no change", "least_change_taken_as_resolved": "17%"}}}, "known_limit": "In the comparison with measurements, five of nine films with much La or Zr had a calculated κ of 1.6 to 1.8 times the measured one, though two of LaLuO₃ had a third too little. So a rise in κ that comes from adding either may not be real.", "atoms_in_the_cell": {"O": 69, "Ta": 18, "Zr": 12}, "density_g_per_cm3": 6.517, "youngs_modulus_gpa": 99.315, "mean_coordination": 5.8, "mean_bond_length_angstrom": 2.032, "formation_energy_ev_per_atom": -3.24, "bulk_modulus_gpa": 90.107, "shear_modulus_gpa": 37.725, "failures": [], "structure_from_the_learned_potential": {"cubic_cell_side_angstrom": 11.178, "positions_angstrom": {"O": [[9.648, 7.069, 6.671], [7.386, 5.402, 6.541], [10.591, 1.682, 5.618], [5.617, 11.003, 6.651], [9.434, 7.871, 0.718], [11.023, 0.327, 10.452], [10.914, 9.478, 8.117], [2.379, 3.97, 1.319], [8.034, 0.818, 5.738], [6.799, 8.958, 4.754], [10.972, 5.553, 4.803], [1.265, 11.052, 4.401], [5.023, 2.964, 0.151], [2.41, 7.157, 7.97], [5.165, 10.637, 9.517], [8.626, 7.792, 9.311], [7.766, 0.242, 3.404], [0.964, 1.815, 8.152], [3.228, 4.162, 9.734], [9.089, 1.207, 0.982], [1.51, 6.505, 0.034], [3.316, 1.54, 6.508], [9.17, 3.788, 5.226], [3.194, 9.375, 5.309], [3.123, 6.58, 4.763], [1.693, 3.552, 4.805], [3.437, 9.052, 11.047], [4.873, 6.622, 6.702], [5.841, 5.923, 4.07], [9.246, 5.466, 10.485], [3.21, 1.531, 3.497], [4.189, 3.89, 3.25], [11.133, 6.616, 2.38], [3.893, 0.731, 0.497], [8.357, 6.726, 4.157], [6.363, 0.449, 0.873], [0.593, 8.517, 3.713], [10.627, 1.684, 3.06], [6.77, 5.375, 10.573], [1.26, 7.648, 5.939], [7.161, 9.125, 2.105], [2.894, 10.038, 2.33], [11.128, 6.443, 9.076], [0.402, 4.056, 11.048], [1.019, 4.345, 8.503], [4.122, 1.68, 8.974], [1.56, 1.399, 1.15], [7.377, 6.605, 1.713], [7.198, 1.484, 9.732], [10.045, 9.99, 5.448], [9.418, 3.827, 7.947], [10.957, 3.977, 2.302], [6.479, 8.049, 10.651], [2.263, 6.018, 2.705], [3.493, 4.255, 6.795], [9.631, 0.786, 8.29], [5.073, 11.107, 4.015], [5.614, 4.247, 8.591], [1.797, 10.6, 7.183], [9.791, 2.679, 10.331], [8.453, 10.366, 10.853], [0.723, 9.249, 0.76], [9.761, 10.066, 2.512], [5.591, 3.362, 5.682], [4.896, 7.698, 2.681], [4.654, 5.475, 1.151], [2.251, 10.952, 9.541], [4.166, 8.983, 7.789], [4.196, 6.476, 9.831]], "Ta": [[6.707, 7.574, 3.237], [10.119, 7.779, 8.321], [3.357, 7.709, 6.475], [4.284, 5.846, 2.984], [8.929, 5.706, 5.537], [5.008, 4.819, 10.543], [7.896, 6.871, 11.075], [7.848, 10.745, 1.525], [3.101, 10.785, 3.926], [1.0, 5.257, 1.318], [10.701, 8.521, 1.885], [1.148, 6.753, 4.187], [5.382, 1.12, 10.441], [6.549, 10.786, 5.061], [10.363, 4.369, 9.493], [5.546, 4.802, 6.855], [0.572, 0.096, 8.682], [8.961, 0.869, 10.152]], "Zr": [[3.617, 2.962, 5.059], [2.099, 5.883, 9.413], [4.753, 8.512, 9.808], [0.761, 9.638, 5.727], [3.444, 2.414, 1.654], [9.686, 0.268, 4.194], [2.248, 10.579, 0.394], [9.129, 2.157, 6.78], [2.655, 2.987, 8.14], [10.923, 2.25, 1.05], [3.871, 11.094, 7.75], [11.034, 3.325, 4.288]]}}, "structure_relaxed_by_dft": {"cubic_cell_side_angstrom": 11.16, "positions_angstrom": {"O": [[9.647, 7.038, 6.683], [7.369, 5.396, 6.548], [10.589, 1.688, 5.611], [5.599, 10.998, 6.635], [9.411, 7.853, 0.741], [11.033, 0.376, 10.456], [10.915, 9.463, 8.134], [2.388, 3.949, 1.306], [8.029, 0.825, 5.727], [6.76, 8.936, 4.76], [10.946, 5.522, 4.827], [1.226, 11.037, 4.379], [5.031, 2.956, 0.14], [2.388, 7.207, 7.991], [5.166, 10.621, 9.487], [8.589, 7.751, 9.298], [7.755, 0.232, 3.393], [0.983, 1.84, 8.15], [3.215, 4.171, 9.734], [9.055, 1.188, 0.968], [1.503, 6.49, 0.06], [3.298, 1.555, 6.487], [9.133, 3.756, 5.203], [3.17, 9.358, 5.288], [3.118, 6.582, 4.744], [1.703, 3.575, 4.751], [3.427, 9.04, 11.016], [4.854, 6.629, 6.73], [5.812, 5.909, 4.119], [9.263, 5.455, 10.513], [3.186, 1.533, 3.495], [4.204, 3.87, 3.225], [11.131, 6.599, 2.399], [3.896, 0.72, 0.479], [8.355, 6.702, 4.169], [6.359, 0.426, 0.854], [0.601, 8.5, 3.716], [10.609, 1.677, 3.038], [6.771, 5.356, 10.529], [1.262, 7.623, 5.94], [7.201, 9.085, 2.136], [2.876, 10.019, 2.32], [11.112, 6.437, 9.099], [0.422, 3.998, 11.019], [1.027, 4.372, 8.479], [4.118, 1.691, 8.948], [1.582, 1.38, 1.164], [7.359, 6.557, 1.733], [7.188, 1.486, 9.691], [10.007, 9.955, 5.449], [9.43, 3.862, 7.908], [10.918, 3.961, 2.28], [6.467, 8.041, 10.674], [2.248, 5.951, 2.72], [3.475, 4.284, 6.752], [9.647, 0.782, 8.27], [5.055, 11.103, 3.997], [5.581, 4.246, 8.572], [1.769, 10.621, 7.145], [9.742, 2.684, 10.299], [8.458, 10.328, 10.813], [0.717, 9.219, 0.732], [9.767, 10.066, 2.504], [5.584, 3.344, 5.676], [4.893, 7.671, 2.669], [4.643, 5.464, 1.153], [2.255, 10.93, 9.51], [4.144, 8.998, 7.765], [4.187, 6.48, 9.82]], "Ta": [[6.707, 7.541, 3.253], [10.1, 7.77, 8.331], [3.339, 7.714, 6.475], [4.266, 5.841, 3.003], [8.927, 5.676, 5.551], [4.992, 4.826, 10.537], [7.882, 6.846, 11.07], [7.849, 10.708, 1.503], [3.077, 10.78, 3.914], [0.989, 5.217, 1.323], [10.696, 8.505, 1.893], [1.14, 6.716, 4.188], [5.369, 1.128, 10.414], [6.539, 10.776, 5.044], [10.366, 4.367, 9.481], [5.531, 4.81, 6.838], [0.571, 0.113, 8.659], [8.939, 0.867, 10.116]], "Zr": [[3.625, 2.963, 5.036], [2.096, 5.91, 9.413], [4.758, 8.519, 9.784], [0.746, 9.612, 5.705], [3.464, 2.408, 1.65], [9.677, 0.264, 4.187], [2.229, 10.562, 0.383], [9.112, 2.17, 6.765], [2.658, 3.014, 8.12], [10.909, 2.2, 1.021], [3.855, 11.096, 7.729], [11.015, 3.317, 4.268]]}}, "run_times": ["melt and quench on the learned potential PET-MAD-S 1.6 (with VASP's single points, to correct its pressure), 6 runs (99 to 102 atoms): 4,902 to 6,253 s each on 4 vCPUs (AMD EPYC, Intel Xeon).", "r²SCAN+rVV10 relaxation in VASP, 6 runs (99 to 102 atoms): 491 to 1,187 s each on 16 vCPUs (AMD EPYC).", "r²SCAN response to a field in VASP, 4 runs (99 to 102 atoms): 1,424 to 2,882 s each on 16 vCPUs (AMD EPYC).", "r²SCAN+rVV10 force constants in VASP, 4 runs (99 to 102 atoms): 530 to 809 s each on 16 vCPUs (AMD EPYC).", "r²SCAN+rVV10 elastic constants in VASP, 5 runs (99 to 102 atoms): 790 to 1,266 s each on 16 vCPUs (AMD EPYC).", "HSE06 levels in VASP, 4 runs (99 to 102 atoms): 259 to 367 s each on 16 vCPUs (AMD EPYC).", "r²SCAN optical spectrum in VASP, 4 runs (99 to 102 atoms): 481 to 1,078 s each on 16 vCPUs (AMD EPYC, Intel Xeon).", "r²SCAN+rVV10 elastic constants in VASP, with no result: 1,421 s on 16 vCPUs (AMD EPYC)."]}